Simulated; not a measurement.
{"formula": "BaAg2CuF6", "space_group": "P2_1/c", "property": "lattice thermal conductivity", "of": {"temperature_K": 300}, "method": {"name": "harmonic phonons by finite displacements in r²SCAN", "program": "Our DFT code for the forces and phonopy 4.13 for the interpolation, with our own scripts for the force constants and sums", "known_error": "In our tests of r²SCAN, 11 of 136 crystals with a measured structure had an imaginary mode, and in 7 crystals whose lowest mode was at 20i to 73i cm⁻¹, VASP's lay within 9 cm⁻¹ of it."}, "notes": ["Wavevectors q are in the reciprocal axes of the conventional cell.", "The remaining notes are on the crystal's structure and ground state.", "r²SCAN can choose the wrong magnetic order, or give one to a crystal that really has none."], "caution": "Some of these results are doubtful; see the notes after them.", "values": {"conductivity_W_per_m_K": null}, "structure": {"cell": {"a": 6.012, "b": 5.912, "c": 9.976, "beta": 118.35}, "sites": [["Ag", "4e", 0.2866, 0.044, 0.7638], ["Ba", "2a", 0, 0, 0], ["Cu", "2d", 0.5, 0, 0.5], ["F", "4e", 0.1071, 0.1115, 0.278], ["F", "4e", 0.3354, 0.6885, 0.0787], ["F", "4e", 0.4197, 0.242, 0.0867]], "relaxed_in": "r²SCAN", "starting_structure": "a calculated one from the Alexandria database"}, "ground_state": {"method": "r²SCAN", "program": "our DFT code", "energy_above_hull_meV_per_atom": 81, "magnetic_order": "ferromagnetic", "kind_of_order_is_decided_in_this_method": false}, "notes_on_the_results": {"notes": ["No conductivity was calculated, since the Boltzmann equation needs every phonon to be real.", "There are imaginary modes at 8 of the 8 wavevectors that were calculated. The lowest calculated mode is 53i cm⁻¹ at q = (1/2, 0, 0). It has 54% of its kinetic energy on Ba, 31% on F and 16% on Ag. F moves furthest. So the crystal would distort at 0 K, unless zero-point motion prevents it. Heat can make such a structure stable, which harmonic phonons can't show.", "The remaining notes are on the crystal's structure and ground state.", "The magnetic order is undecided, since the lowest states are too close to rank with confidence.", "The gap depends on the order: in r²SCAN and on the same k-points, another state, with opposed spins and no net moment, has a gap that is 0.08 eV wider.", "Without a U, the gap in r²SCAN of a compound with moments on an open d shell can be several times too narrow."]}, "run_times": {"this_property": ["Our DFT code, r²SCAN single point, 145 runs (spin-polarised): from 21 s (20 atoms, 96 k-points) to 3.4 min (40 atoms, 48 k-points) on 16 vCPUs, summing to 4.2 h.", "Our DFT code, PBEsol+U single point, 4 runs (20 atoms, spin-polarised): from 23 s (24 k-points, light settings) to 35 s (36 k-points) on 4 vCPUs (Intel Xeon), summing to 1.9 min.", "Our DFT code, PBEsol+U single point (20 atoms, 140 k-points, spin-polarised): 37 s on 16 vCPUs (Intel Xeon).", "Our DFT code, PBEsol+U search for the lowest filling of the orbitals, 2 runs (20 atoms, 12 k-points, spin-polarised, light settings): 22 s to 2.9 min each on 4 vCPUs (Intel Xeon).", "Our DFT code, PBEsol+U relaxation (20 atoms, 36 k-points, spin-polarised, 6 steps): 15 s on 16 vCPUs (Intel Xeon).", "Our DFT code, PBEsol+U single point with band energies, 3 runs (20 atoms, 140 k-points, spin-polarised): from 20 s (bands at 10 k-points) to 32 s (bands at 41 k-points) on 16 vCPUs (Intel Xeon), summing to 79 s.", "Our DFT code, PBEsol+U DFPT permittivity and Born charges with their ground state (20 atoms, 48 k-points, further k-points of its own for the field's response, spin-polarised): 39 s on 16 vCPUs (AMD EPYC).", "phonopy, phonon spectrum and thermal properties from given force constants (20 atoms): 7 s on 4 vCPUs (AMD EPYC).", "phonopy, phonon density of states from given force constants (20 atoms): 4 s on 4 vCPUs (AMD EPYC).", "Together these used 69 vCPU-hours."]}}